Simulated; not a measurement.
{"formula": "Cu2HgSnTe2Se2", "space_group": "C2", "property": "effective masses", "method": {"name": "HSE06 with spin–orbit coupling and without phonons, as the bare bands' conductivity masses, averaged over each edge's carriers at 300 K", "program": "dft"}, "notes": ["Coordinates of k are in the reciprocal axes of the conventional cell.", "The remaining notes are on the crystal's structure and ground state.", "r²SCAN+rVV10 puts Cu's and Ag's filled d levels too high, so such a compound's gap is typically 0.6 to 1.1 eV too narrow, and can close."], "caution": "Some of these results are doubtful; see the notes after them.", "structure": {"cell": {"a": 13.254, "b": 6.028, "c": 6.018, "beta": 116.4}, "sites": [["Cu", "4c", 0.2499, 0, 0.2766], ["Hg", "2a", 0, 0.4976, 0], ["Sn", "2b", 0, 0.0284, 0.5], ["Te", "4c", 0.1451, 0.7609, 0.8873], ["Se", "4c", 0.14, 0.2514, 0.3918]], "relaxed_in": "r²SCAN+rVV10", "starting_structure": "a calculated one from the Open Quantum Materials Database"}, "values": {"electron_mass_mₑ": 0.061, "electron_mass_in_the_lightest_direction_mₑ": 0.055, "electron_mass_in_the_heaviest_direction_mₑ": 0.069, "electron_density_of_states_mass_mₑ": 0.049, "effective_density_of_conduction_states_at_300_K_per_cm3": 2.8e+17, "hole_mass_mₑ": 0.57, "hole_mass_in_the_lightest_direction_mₑ": 0.44, "hole_mass_in_the_heaviest_direction_mₑ": 0.74, "hole_density_of_states_mass_mₑ": 0.52, "effective_density_of_valence_states_at_300_K_per_cm3": 9.3e+18}, "ground_state": {"method": "r²SCAN+rVV10", "program": "dft", "energy_above_hull_meV_per_atom": 23, "magnetic_order": "none"}, "notes_on_the_results": {"notes": ["Electrons at 300 K, from the DFT code's levels in HSE06, with spin–orbit coupling. The sums are on a k-mesh of 181,440 points, calculated only where there are carriers. HSE06's levels were found at 219 distinct points, and give a gap of 0.23 eV. The electrons lie in one valley at Γ. Another minimum is 0.23 eV further from the gap, in two valleys at the zone-boundary point k = (0.5, 0.5, −0.5).", "Over all their valleys, the conductivity mass is 0.055 mₑ along b, 0.059 at 12° from [10−1] and 0.069 at 30° from the normal to the ab plane, with a harmonic mean of 0.061. The density-of-states mass is 0.049 mₑ, and so the complexity factor is 0.7, which is that mass over the conductivity mass's harmonic mean in all three directions, both unrounded, to the power 3/2. Among the calculated states within 0.1 eV of the edge, the next band lies at least 2.12 eV higher at the same wavevector.", "By our limits, HSE06 was made self-consistent on a thinned k-mesh here. In our tests such a mesh left light masses up to 7% off where the direct gap was under 0.8 eV.", "The least direct gap is only 0.24 eV. Light masses often go nearly as that gap, and then share HSE06's error in it. Their mean at 300 K can be well above the mass at the edge itself.", "Holes at 300 K, from the DFT code's levels in HSE06, with spin–orbit coupling. The sums are on a k-mesh of 13,824 points, calculated only where there are carriers. HSE06's levels were found at 324 distinct points, and give a gap of 0.24 eV. The holes lie in one valley at Γ.", "Over all their valleys, the conductivity mass is 0.44 mₑ at 25° from the normal to the ab plane, 0.59 along b and 0.74 at 6° from [10−1], with a harmonic mean of 0.57. The density-of-states mass is 0.52 mₑ, and so the complexity factor is 0.9, which is that mass over the conductivity mass's harmonic mean in all three directions, both unrounded, to the power 3/2. Among the calculated states within 0.1 eV of the edge, the next band lies at least 0.04 eV lower at the same wavevector.", "The first two levels, usually one band's two spins, part away from the valley's centre, which puts the edge itself off that centre and 0.01 eV nearer the gap. The distance to the next band is taken from their mean.", "The least direct gap is only 0.25 eV. Light masses often go nearly as that gap, and then share HSE06's error in it. Their mean at 300 K can be well above the mass at the edge itself."], "on_the_method": {"known_error": "We have no test on so narrow a gap, and in our tests on 15 crystals without moments and with gaps over 1 eV, HSE06's electron masses were typically 10% from the measured ones, while holes' are less sure."}}, "run_times": {"this_property": ["HSE06 single point with band energies, 3 runs (8 atoms, 75 k-points): from 47 s (bands at 2 k-points) to 67 s (bands at 5 k-points) on 16 vCPUs, summing to 2.8 min.", "HSE06 single point (8 atoms, 75 k-points): 69 s on 16 vCPUs (AMD EPYC).", "r²SCAN single point with band energies, 2 runs (8 atoms, 32 k-points, bands at 93 k-points): 38 to 43 s each on 4 vCPUs (AMD EPYC).", "HSE06+SOC single point with band energies, 69 runs (8 atoms, 32 k-points): from 3.2 min (bands at 1 k-point) to 14 min (bands at 9 k-points) on 16 vCPUs, summing to 7.7 h.", "Together these used 125 vCPU-hours."]}}